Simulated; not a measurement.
{"formula": "Na9U3Si4O20F2", "space_group": "P2/m", "property": "effective masses", "method": {"name": "r²SCAN+U without spin–orbit coupling or phonons, as the bare bands' conductivity masses, averaged over each edge's carriers at 300 K", "program": "The DFT code and BoltzTraP2 26.3.1"}, "notes": ["A carrier's mass is the harmonic mean over directions.", "The distance to the next band is the least at one k-point, among the states within 0.1 eV of the edge.", "A density-of-states mass is that of one band with both spins which would hold as many carriers.", "The moments are held in their order, which a real crystal may have lost at 300 K. Another order, even of nearly the same energy, can halve or double a heavy mass.", "Values are capped at 50 mₑ. A heavier mass is only rough, and the interpolation's noise can make it far too light.", "These masses can depend strongly on the U, and with the same U two codes differed by a quarter in one of our tests. Real carriers in such a crystal may hop as small polarons, which are left out.", "In reality an actinide's 5f bands are much changed by spin–orbit coupling and by correlation, which are left out, so the figures for any edge that is made of them are only a rough guide.", "Coordinates of k are in the reciprocal axes of the conventional cell.", "The remaining notes are on the crystal's structure and ground state.", "The ground state's moments on uranium are the spins alone, without the orbital moments that spin–orbit coupling brings. The real moments on uranium, and their order, may be quite different, or they may vanish.", "The ground state's band edges weren't searched for again with spin–orbit coupling, so its gap with that may be too wide. The ground state's two gaps alone don't show whether spin–orbit coupling has inverted the bands.", "In our tests on UO₂, CeO₂ and CeF₃, the gap in r²SCAN+U was about 1 to 3 eV too narrow (against the measured gaps in Chen and Kaltsoyannis, J. Phys. Chem. C 126, 11426, 2022; Lukens et al., Chemical Science, 2023; and Itoh et al., Journal of Luminescence, 2009).", "With spin–orbit coupling a gap in r²SCAN+U is usually too narrow, unless the bands are inverted, so it needn't be nearer the real one than the gap without.", "r²SCAN+U can choose the wrong magnetic order, or give one to a crystal that really has none."], "caution": "Some of these results are doubtful; see the notes after them.", "values": {"electron_mass_mₑ": "over 50", "electron_masses_by_direction_mₑ": {"along a": "over 50", "along b": "over 50", "normal to the ab plane": "over 50"}, "electron_density_of_states_mass_mₑ": 37, "effective_density_of_conduction_states_at_300_K_per_cm3": 5.6e+21, "conduction_bottom_at": "Γ", "distance_to_the_next_conduction_band_of_its_spin_eV": 0.0, "distance_to_the_conduction_bottom_of_the_other_spin_eV": 0.0, "hole_mass_mₑ": "over 50", "hole_masses_by_direction_mₑ": {"along a": "over 50", "along b": "over 50", "normal to the ab plane": "over 50"}, "hole_density_of_states_mass_mₑ": 18, "effective_density_of_valence_states_at_300_K_per_cm3": 1.9e+21, "valence_top_at": "zone-boundary point k = (0.5, 0, −0.5)", "distance_to_the_next_valence_band_of_its_spin_eV": 1.82, "distance_to_the_valence_top_of_the_other_spin_eV": 1.48}, "structure": {"cell": {"a": 5.866, "b": 7.391, "c": 11.81, "beta": 95.09}, "sites": [["Na", "1a", 0, 0, 0], ["Na", "2j", 0.5, 0.248, 0], ["Na", "2k", 0, 0.2727, 0.5], ["Na", "2l", 0.5, 0.274, 0.5], ["Na", "2n", 0.2826, 0.5, 0.721], ["U", "1b", 0, 0.5, 0], ["U", "2m", 0.2877, 0, 0.713], ["Si", "4o", 0.2022, 0.2828, 0.2366], ["O", "2m", 0.2638, 0, 0.5544], ["O", "2m", 0.3153, 0, 0.8706], ["O", "2n", 0.194, 0.5, 0.2597], ["O", "2n", 0.2612, 0.5, 0.9137], ["O", "4o", 0.0115, 0.206, 0.6984], ["O", "4o", 0.1745, 0.2517, 0.1013], ["O", "4o", 0.4481, 0.2158, 0.297], ["F", "2n", 0.2555, 0.5, 0.5334]], "relaxed_in": "r²SCAN+U (U = 1 eV on uranium)", "starting_structure": "a measured one from the Crystallography Open Database"}, "ground_state": {"method": "r²SCAN+U", "program": "dft", "energy_above_hull_meV_per_atom": 0, "magnetic_order": "ferromagnetic", "kind_of_order_is_decided_in_this_method": false}, "notes_on_the_results": {"notes": ["Electrons, whose edge lies at Γ: 660 mₑ along a, 5600 along b and 16000 normal to the ab plane, with a harmonic mean of 1700. Their density-of-states mass, that of one band with both spins which would hold as many carriers as all their valleys do, is 36.8 mₑ. At the edge's own wavevector, the next band of its spin lies 0.01 eV higher. Among the states within 0.1 eV of the edge, that vertical distance falls to zero. The other spin's edge lies at about the same level.", "The valence band comes within 0.02 eV of its top at Γ too.", "Holes, whose edge lies at the zone-boundary point k = (0.5, 0, −0.5): 7800 mₑ along a, 68000 along b and over 100000 normal to the ab plane, with a harmonic mean of 21000. Their band comes within 0.02 eV of that edge at Γ, where the gap counts as direct. Their density-of-states mass, that of one band with both spins which would hold as many carriers as all their valleys do, is 17.6 mₑ. At the edge's own wavevector, the next band of its spin lies 1.82 eV lower. Among the states within 0.1 eV of the edge, that vertical distance is no smaller. The other spin's edge lies about 1.48 eV lower.", "The gap of these bands, 0.67 eV, is well under HSE06's, 2.01, so their edges may be other states than the real ones, or have other shapes.", "The remaining notes are on the crystal's structure and ground state.", "The crystal's relaxation began in space group P-1 with 38 atoms in the primitive cell, and ended within 0.03 Å of the higher symmetry of space group P2/m.", "The magnetic order is undecided, since the lowest states are too close to rank with confidence."], "on_the_method": {"known_error": "We have no test on magnets or on bands as narrow as its electrons' and holes', whose masses depend strongly on the functional and the U, and whose real carriers often hop as small polarons."}}, "run_times": {"this_property": ["r²SCAN+U single point with band energies, 5 runs (38 atoms, 96 k-points, spin-polarised): from 2.5 min (bands at 55 k-points) to 5.6 min (bands at 320 k-points) on 16 vCPUs (AMD EPYC), summing to 20 min.", "BoltzTraP2, band interpolation and Boltzmann transport (38 atoms, 13 bands, 55 irreducible k-points): 5 s on 4 vCPUs (AMD EPYC).", "Together these used 5.3 vCPU-hours."]}}